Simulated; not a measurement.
{"formula": "CuScSb2S5", "space_group": "Cmc2_1", "property": "Seebeck coefficient against doping and temperature", "of": {"carriers": "electrons"}, "method": {"name": "Boltzmann equation at a constant relaxation time, on HSE06's bands with spin–orbit coupling, as our own script fitted them to its levels and r²SCAN's", "program": "The DFT code and BoltzTraP2 26.3.1", "known_error": "In our tests on 16 doped crystals with gaps under 1 eV in r²SCAN, it missed 66 measured coefficients by 20 μV/K in the median, and nine in ten by under 70."}, "notes": ["BoltzTraP2 interpolated the bands from 101 k-points that symmetry leaves distinct, and misses further points near the edges by about 4 meV.", "Each mass is that of one parabolic band with as many electrons and the same conductivity or Seebeck coefficient.", "The values without an axis are for grains of all orientations side by side.", "While one sign of carrier conducts, the coefficient depends on how the relaxation time changes with energy, and not on its length. The second set of values has scattering in proportion to the density of states, which in doped crystals missed measurements by more, nearly always falling short, and sometimes had the wrong sign.", "Doping only moves the Fermi level in the static crystal's bands, which is crude at 10²¹ per cm³. Phonon drag and polarons are left out, and whether the crystal can be so doped or so heated isn't calculated.", "The remaining notes are on the crystal's structure and ground state.", "r²SCAN+rVV10 puts Cu's and Ag's filled d levels too high, so such a compound's gap is typically 0.6 to 1.1 eV too narrow, and can close."], "caution": "Some of these results are doubtful; see the notes after them.", "structure": {"cell": {"a": 3.777, "b": 17.925, "c": 11.718}, "sites": [["Cu", "4a", 0, 0.0737, 0], ["Sc", "4a", 0, 0.2997, 0.4495], ["Sb", "4a", 0, 0.3491, 0.7845], ["Sb", "4a", 0, 0.4123, 0.1866], ["S", "4a", 0, 0.0058, 0.163], ["S", "4a", 0, 0.1524, 0.4346], ["S", "4a", 0, 0.189, 0.0922], ["S", "4a", 0, 0.2115, 0.795], ["S", "4a", 0, 0.4412, 0.395]], "relaxed_in": "r²SCAN+rVV10", "starting_structure": "a calculated one from the Alexandria database"}, "values": {"net_doping_per_cm3": [1e+18, 1e+19, 1e+20, 1e+21], "seebeck_coefficient_microvolt_per_K": {"300 K": [-381, -193, -64, -33], "600 K": [-482, -288, -130, -61], "900 K": [-556, -361, -189, -84]}, "seebeck_coefficient_with_scattering_by_density_of_states_microvolt_per_K": {"300 K": [-329, -146, -26, 5], "600 K": [-415, -222, -58, 14], "900 K": [-470, -274, -95, 13]}, "seebeck_coefficient_by_axis_microvolt_per_K": {"a": {"300 K": [-385, -197, -69, -30], "600 K": [-489, -296, -138, -59], "900 K": [-566, -370, -197, -84]}, "b": {"300 K": [-381, -192, -63, -37], "600 K": [-480, -286, -128, -63], "900 K": [-554, -358, -187, -83]}, "c": {"300 K": [-370, -182, -41, -39], "600 K": [-452, -256, -83, -73], "900 K": [-509, -313, -137, -95]}}, "conductivity_over_relaxation_time_1e18_per_ohm_m_s": {"300 K": [0.074, 0.74, 6.6, 42], "600 K": [0.069, 0.68, 6.2, 39], "900 K": [0.061, 0.61, 5.6, 35]}, "conductivity_over_relaxation_time_by_axis_1e18_per_ohm_m_s": {"a": {"300 K": [0.12, 1.2, 11, 81], "600 K": [0.12, 1.2, 11, 76], "900 K": [0.11, 1.1, 10, 68]}, "b": {"300 K": [0.071, 0.7, 6.2, 39], "600 K": [0.066, 0.65, 5.8, 36], "900 K": [0.058, 0.57, 5.2, 33]}, "c": {"300 K": [0.032, 0.3, 2.1, 5.7], "600 K": [0.025, 0.24, 1.7, 5.5], "900 K": [0.019, 0.18, 1.4, 5.3]}}, "undoped_seebeck_coefficient_microvolt_per_K": {"900 K": -438}, "undoped_seebeck_coefficient_with_scattering_by_density_of_states_microvolt_per_K": {"900 K": -812}, "undoped_seebeck_coefficient_by_axis_microvolt_per_K": {"a": {"900 K": -408}, "b": {"900 K": -854}, "c": {"900 K": 106}}, "undoped_conductivity_over_relaxation_time_1e18_per_ohm_m_s": {"900 K": 0.00052}, "undoped_conductivity_over_relaxation_time_by_axis_1e18_per_ohm_m_s": {"a": {"900 K": 0.00094}, "b": {"900 K": 0.00039}, "c": {"900 K": 0.00024}}, "undoped_carriers_of_each_sign_per_cm3": {"900 K": 6300000000000000.0}, "fermi_level_above_the_conduction_band_bottom_eV": {"300 K": [-0.05, 0.02, 0.17, 0.46], "600 K": [-0.16, -0.03, 0.15, 0.44], "900 K": [-0.29, -0.11, 0.1, 0.42]}, "conductivity_mass_in_electron_masses": {"300 K": [0.38, 0.38, 0.43, 0.67], "600 K": [0.41, 0.41, 0.45, 0.72], "900 K": [0.46, 0.46, 0.51, 0.8]}, "seebeck_mass_in_electron_masses": {"300 K": [0.42, 0.42, 0.47, 1.1], "600 K": [0.46, 0.46, 0.54, 1.0], "900 K": [0.54, 0.55, 0.63, 0.98]}, "highest_power_factor_over_relaxation_time_1e10_W_per_m_K2_s": {"300 K": 5.0, "600 K": 16, "900 K": 27}, "doping_at_that_power_factor_per_cm3": {"300 K": 7e+20, "600 K": 6e+20, "900 K": 6e+20}, "seebeck_coefficient_at_that_power_factor_microvolt_per_K": {"300 K": -40, "600 K": -75, "900 K": -106}, "with_a_coefficient_of_at_least_100_microvolt_per_K": {"highest_power_factor_over_relaxation_time_1e10_W_per_m_K2_s": {"300 K": 3.0, "600 K": 12}, "doping_at_that_power_factor_per_cm3": {"300 K": 3e+19, "600 K": 2e+20}, "seebeck_coefficient_at_that_power_factor_microvolt_per_K": {"300 K": -125, "600 K": -100}}, "gap_of_these_bands_eV": 1.53}, "ground_state": {"method": "r²SCAN+rVV10", "program": "dft", "energy_above_hull_meV_per_atom": 16, "magnetic_order": "none"}, "notes_on_the_results": {"notes": ["The bands are r²SCAN's, corrected by a fit to HSE06's own levels at 60 k-points. Near the edges the fit misses a point that is left out of it by about 18 meV, on average.", "The bands have a gap of 1.53 eV, against a gap of 0.96 eV in r²SCAN with spin–orbit coupling.", "Within 0.3 eV of their bottom, the conduction bands have minima at Γ (one valley) and at the zone-boundary point k = (0, 0, 0.5) (one valley, in one spin–orbit branch, 0.21 eV higher). Here k is in the reciprocal axes of the conventional cell. Near the valence band's top the fit misses one of HSE06's own levels by 81 meV. Valleys with a barrier of under 15 meV between them count as one. Where the coupling parts the spins, a valley that is named for a point may lie beside it.", "The undoped values hang on the gap, and the coefficient above all on the assumption that electrons and holes have the same relaxation time. At 900 K they hold only for a perfect crystal, since a real one's defects can outnumber so few carriers. At 900 K the coefficient can be tens of μV/K off, since the sums count no state over 18 kT from the Fermi level. At 300 and 600 K the gap is too wide for the sums to give them.", "The highest power factor is sought among the dopings of 10¹⁷ to 10²¹ per cm³ that give the coefficient the carriers' own sign, and leave the Fermi level within 0.5 eV of the gap. At 300 and 600 K its coefficient is under 100 μV/K in size, so the carriers' own conduction of heat would leave a poor thermoelectric."]}, "run_times": {"this_property": ["r²SCAN single point, 2 runs (18 atoms): 16 s (24 k-points) and 47 s (120 k-points) on 4 vCPUs (AMD EPYC).", "r²SCAN single point with band energies, 2 runs (18 atoms, 81 k-points): 16 s (bands at 16 k-points) and 26 s (bands at 86 k-points) on 16 vCPUs (AMD EPYC).", "r²SCAN+SOC single point with band energies, 5 runs (18 atoms, 81 k-points): from 31 s (bands at 6 k-points) to 88 s (bands at 12 k-points) on 16 vCPUs (Intel Xeon), summing to 5.3 min.", "Gaussian-process model of a hybrid's correction to the bands, 5 runs: 1 to 3 s each on 4 vCPUs, summing to 10 s.", "HSE06+SOC single point with band energies, 5 runs (18 atoms, 10 k-points, light settings): from 3.2 min (bands at 9 k-points) to 5.6 min (bands at 12 k-points) on 32 vCPUs (Intel Xeon), summing to 23 min.", "BoltzTraP2, band interpolation and Boltzmann transport (18 atoms, 28 bands, 101 irreducible k-points): 6 s on 4 vCPUs (Intel Xeon).", "BoltzTraP2, band interpolation and search for valleys (18 atoms, 28 bands, 101 irreducible k-points): 3 s on 4 vCPUs (Intel Xeon).", "Together these used 14 vCPU-hours."]}}